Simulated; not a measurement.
{"formula": "Mg2SeS", "space_group": "I-42d", "property": "Seebeck coefficient against doping and temperature", "of": {"carriers": "holes"}, "method": {"name": "Boltzmann equation at a constant relaxation time, on HSE06's bands with spin–orbit coupling, as our own script fitted them to its levels and r²SCAN's", "program": "The DFT code and BoltzTraP2 26.3.1", "known_error": "In our only tests with gaps over 1 eV in r²SCAN, on three oxides and TiCoSb, whose gaps reach 2.2 eV, it fell short of all 14 measured coefficients, typically by a third."}, "notes": ["BoltzTraP2 interpolated the bands from 98 k-points that symmetry leaves distinct, and misses further points near the edges by about 1 meV.", "Each mass is that of one parabolic band with as many holes and the same conductivity or Seebeck coefficient.", "The values without an axis are for grains of all orientations side by side.", "While one sign of carrier conducts, the coefficient depends on how the relaxation time changes with energy, and not on its length. The second set of values has scattering in proportion to the density of states, which in doped crystals missed measurements by more, nearly always falling short, and sometimes had the wrong sign.", "Doping only moves the Fermi level in the static crystal's bands, which is crude at 10²¹ per cm³. Phonon drag and polarons are left out, and whether the crystal can be so doped or so heated isn't calculated.", "The remaining notes are on the crystal's structure and ground state.", "The gap in r²SCAN is typically 20 to 30% too narrow, by our tests."], "caution": "Some of these results are doubtful; see the notes after them.", "values": {"net_doping_per_cm3": [1e+18, 1e+19, 1e+20, 1e+21], "seebeck_coefficient_microvolt_per_K": {"300 K": [626, 430, 251, 107], "600 K": [748, 550, 354, 172], "900 K": [802, 603, 406, 214]}, "seebeck_coefficient_with_scattering_by_density_of_states_microvolt_per_K": {"300 K": [485, 291, 131, 50], "600 K": [638, 441, 251, 101], "900 K": [719, 521, 326, 152]}, "seebeck_coefficient_by_axis_microvolt_per_K": {"a": {"300 K": [637, 440, 256, 103], "600 K": [744, 545, 349, 164], "900 K": [794, 596, 398, 206]}, "c": {"300 K": [610, 416, 243, 114], "600 K": [754, 556, 362, 185], "900 K": [812, 614, 416, 225]}}, "conductivity_over_relaxation_time_1e18_per_ohm_m_s": {"300 K": [0.015, 0.15, 1.4, 13], "600 K": [0.012, 0.12, 1.2, 11], "900 K": [0.01, 0.1, 0.99, 9.3]}, "conductivity_over_relaxation_time_by_axis_1e18_per_ohm_m_s": {"a": {"300 K": [0.013, 0.13, 1.3, 12], "600 K": [0.011, 0.11, 1.1, 9.7], "900 K": [0.0088, 0.088, 0.87, 8.0]}, "c": {"300 K": [0.019, 0.18, 1.7, 15], "600 K": [0.015, 0.15, 1.4, 13], "900 K": [0.013, 0.13, 1.2, 12]}}, "fermi_level_below_the_valence_band_top_eV": {"300 K": [-0.11, -0.05, 0.02, 0.12], "600 K": [-0.3, -0.18, -0.06, 0.08], "900 K": [-0.52, -0.34, -0.16, 0.03]}, "conductivity_mass_in_electron_masses": {"300 K": [1.9, 1.9, 2.0, 2.2], "600 K": [2.3, 2.3, 2.4, 2.6], "900 K": [2.8, 2.8, 2.8, 3.0]}, "seebeck_mass_in_electron_masses": {"300 K": [2.8, 2.8, 3.2, 3.9], "600 K": [3.6, 3.6, 3.6, 3.8], "900 K": [3.6, 3.6, 3.6, 3.6]}, "highest_power_factor_over_relaxation_time_1e10_W_per_m_K2_s": {"300 K": 15, "600 K": 32, "900 K": 43}, "doping_at_that_power_factor_per_cm3": {"300 K": 7e+20, "600 K": 1e+21, "900 K": 1e+21}, "seebeck_coefficient_at_that_power_factor_microvolt_per_K": {"300 K": 124, "600 K": 172, "900 K": 214}, "gap_of_these_bands_eV": 3.89}, "structure": {"cell": {"a": 5.806, "c": 11.587}, "sites": [["Mg", "8d", 0.266, 0.25, 0.125], ["Se", "4a", 0, 0, 0], ["S", "4b", 0, 0, 0.5]], "relaxed_in": "r²SCAN", "starting_structure": "a calculated one from the Alexandria database"}, "ground_state": {"method": "r²SCAN", "program": "dft", "energy_above_hull_meV_per_atom": 22, "magnetic_order": "none"}, "notes_on_the_results": {"notes": ["The bands are r²SCAN's, corrected by a fit to HSE06's own levels at 53 k-points. Near the edges the fit misses a point that is left out of it by about 2 meV, on average.", "The bands have a gap of 3.89 eV, against a gap of 3.57 eV in r²SCAN with spin–orbit coupling.", "Within 0.3 eV of their top, the valence bands have maxima at Γ (one valley), at Γ (one valley, 0.06 eV lower) and at the zone-boundary point k = (0.5, 0.5, 0) (2 valleys, 0.28 eV lower). Here k is in the reciprocal axes of the conventional cell. Valleys with a barrier of under 15 meV between them count as one.", "The highest power factor is sought among the dopings of 10¹⁷ to 10²¹ per cm³ that give the coefficient the carriers' own sign, and leave the Fermi level within 0.5 eV of the gap. At 600 and 900 K it is still rising at one of those limits."]}, "run_times": {"this_property": ["r²SCAN+SOC single point with band energies, 3 runs (8 atoms, 75 k-points): from 8 s (bands at 27 k-points) to 15 s (bands at 75 k-points) on 16 vCPUs (AMD EPYC), summing to 31 s.", "r²SCAN+SOC single point with band energies, 2 runs (8 atoms, 75 k-points): 16 s (bands at 8 k-points) and 40 s (bands at 5 k-points) on 4 vCPUs.", "Gaussian-process model of a hybrid's correction to the bands, 3 runs: 1 to 2 s each on 4 vCPUs (Intel Xeon), summing to 5 s.", "HSE06+SOC single point with band energies, 2 runs (8 atoms, 16 k-points, light settings): 1.9 min (bands at 20 k-points) and 1.9 min (bands at 28 k-points) on 16 vCPUs (AMD EPYC).", "BoltzTraP2, band interpolation and Boltzmann transport (8 atoms, 18 bands, 98 irreducible k-points): 6 s on 4 vCPUs (Intel Xeon).", "BoltzTraP2, band interpolation and search for valleys (8 atoms, 18 bands, 98 irreducible k-points): 2 s on 4 vCPUs (Intel Xeon).", "Together these used 74 vCPU-minutes."]}}